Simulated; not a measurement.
{"formula": "C19H15NO4", "space_group": "P-1", "property": "band gap", "method": {"name": "HSE06, without phonons or spin–orbit coupling, but for the values that name the coupling", "program": "dft", "known_error": ""}, "notes": ["Coordinates of k are in the reciprocal axes of the conventional cell."], "values": {"band_gap_eV": 3.68, "gap_type": "direct", "valence_top_at": "zone-boundary point k = (0.5, 0, 0)", "conduction_bottom_at": "zone-boundary point k = (0.5, 0, 0)", "least_direct_gap_eV": 3.68, "band_gap_with_spin_orbit_eV": 3.68}, "structure": {"cell": {"a": 6.584, "b": 7.966, "c": 13.502, "alpha": 90.63, "beta": 94.99, "gamma": 97.36}, "sites": [["C", "2i", 0.0099, 0.0729, 0.2927], ["C", "2i", 0.0829, 0.0744, 0.7741], ["C", "2i", 0.1263, 0.6111, 0.0946], ["C", "2i", 0.1917, 0.5263, 0.1779], ["C", "2i", 0.2154, 0.1611, 0.2692], ["C", "2i", 0.2444, 0.6725, 0.4847], ["C", "2i", 0.2522, 0.7899, 0.9452], ["C", "2i", 0.2727, 0.6892, 0.0367], ["C", "2i", 0.2969, 0.3146, 0.3369], ["C", "2i", 0.3158, 0.7624, 0.4046], ["C", "2i", 0.3395, 0.1812, 0.5117], ["C", "2i", 0.3533, 0.5614, 0.6572], ["C", "2i", 0.3848, 0.6553, 0.5657], ["C", "2i", 0.4031, 0.2225, 0.0099], ["C", "2i", 0.4017, 0.5146, 0.2041], ["C", "2i", 0.4109, 0.2733, 0.4324], ["C", "2i", 0.451, 0.4059, 0.8548], ["C", "2i", 0.4791, 0.1651, 0.5934], ["C", "2i", 0.4792, 0.6813, 0.0631], ["H", "2i", 0.0351, 0.3806, 0.9243], ["H", "2i", 0.0067, 0.9068, 0.1635], ["H", "2i", 0.0998, 0.1896, 0.7305], ["H", "2i", 0.0769, 0.4722, 0.2252], ["H", "2i", 0.0847, 0.6186, 0.4839], ["H", "2i", 0.1695, 0.3836, 0.3527], ["H", "2i", 0.1716, 0.7167, 0.8812], ["H", "2i", 0.1792, 0.9034, 0.9558], ["H", "2i", 0.1811, 0.1239, 0.511], ["H", "2i", 0.2382, 0.0537, 0.8022], ["H", "2i", 0.1988, 0.1974, 0.191], ["H", "2i", 0.2112, 0.775, 0.3394], ["H", "2i", 0.2897, 0.4106, 0.8351], ["H", "2i", 0.326, 0.0691, 0.2709], ["H", "2i", 0.4255, 0.0936, 0.656], ["O", "2i", 0.0795, 0.8803, 0.639], ["O", "2i", 0.1936, 0.4838, 0.6823], ["O", "2i", 0.2192, 0.1947, 0.0156], ["O", "2i", 0.462, 0.8407, 0.9226], ["N", "2i", 0.4547, 0.4253, 0.2889]], "relaxed_in": "r²SCAN+rVV10", "starting_structure": "a measured one from the Crystallography Open Database"}, "ground_state": {"method": "r²SCAN+rVV10", "program": "dft", "energy_above_hull_meV_per_atom": 194, "band_gap_eV": 2.87, "magnetic_order": "none"}, "notes_on_the_results": {"notes": ["The valence bands are as high at the zone-boundary point k = (0.5, 0, −0.5), to within 0.01 eV.", "Spin–orbit coupling doesn't change the gap in r²SCAN on this structure, and so is taken not to change HSE06's.", "The remaining notes are on the crystal's structure and ground state.", "Its volume ends 6% smaller than in the measured structure from which it began. The calculation leaves out thermal and zero-point expansion."]}, "run_times": {"this_property": ["HSE06 single point with band energies (78 atoms, 18 k-points, bands at 6 k-points): 58 s on 32 vCPUs (Intel Xeon).", "r²SCAN single point, 2 runs (78 atoms): 6 s (18 k-points) and 58 s (60 k-points) on 16 vCPUs.", "r²SCAN single point with band energies, 3 runs (78 atoms, 18 k-points): from 12 s (bands at 15 k-points) to 25 s (bands at 61 k-points) on 16 vCPUs (AMD EPYC), summing to 50 s.", "r²SCAN+SOC single point with band energies (78 atoms, 18 k-points, with a search for the band edges over many further k-points): 26 s on 16 vCPUs (AMD EPYC).", "Together these used 68 vCPU-minutes.", "Of these, the runs added for a study of the band edges with spin–orbit coupling (methods run: r²SCAN, r²SCAN+SOC) used 37 vCPU-minutes.", "A calculation may also rest on runs that weren't added for it."]}}